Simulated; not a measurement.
{"formula": "TiRh3", "space_group": "Pm-3m", "property": "sound speeds, the Debye temperature, and rough estimates of the thermal conductivity", "method": {"name": "Christoffel's equation for sound, starting from the crystal as relaxed in PBE+D3", "program": "dft", "run_in": "PBE+D3", "by_quantity": ["Debye temperature, longitudinal speed of sound, transverse speed of sound: PBE+D3, from the elastic constants"], "in_general": "The elastic constants, from strained cells in the ground state's own method, give the speeds and the Debye temperature. Cahill's model gives the conductivity of a glass, and Slack's formula a rough one for the crystal, with no scattering calculated and the anharmonicity guessed from Poisson's ratio. In our test on 51 measured crystals, with r²SCAN's elastic constants, Slack's was typically off by a factor of 2.6, either way. The ground state's own program gives the stresses. Our own scripts fit the elastic constants to them, and apply the published formulas."}, "structure": {"cell": {"a": 3.807}, "sites": [["Ti", "1a", 0, 0, 0], ["Rh", "3c", 0, 0.5, 0.5]], "relaxed_in": "PBE+D3", "starting_structure": "a measured one from the Crystallography Open Database"}, "values": {"longitudinal_sound_speed_of_a_polycrystal_in_km/s": 6.44, "shear_sound_speed_of_a_polycrystal_in_km/s": 3.66, "Debye_mean_of_the_sound_speeds_in_km/s": 4.03, "highest_sound_speed_in_any_direction_in_km/s": 6.87, "lowest_sound_speed_in_any_direction_in_km/s": 2.97, "acoustic_impedance_of_a_polycrystal_in_MRayl": 69.1, "Debye_temperature_from_the_elastic_constants_in_K": 500, "least_lattice_thermal_conductivity_at_300_K_by_Cahill's_model_in_W/(m_K)": 1.12, "lattice_thermal_conductivity_at_300_K_by_Slack's_formula_in_W/(m_K)": null}, "notes_on_the_results": {"notes": ["Sound, from the elastic constants by the DFT code's PBE+D3: in a polycrystal 6.44 km/s lengthwise and 3.66 in shear, from a bulk modulus of 254 GPa, a shear modulus of 143 GPa and a density of 10.73 g/cm³. Its acoustic impedance is 69.1 MRayl.", "The three waves' speeds in km/s are 5.95, 4.20 and 4.20 along a. Over all directions they range from 2.97 to 6.87.", "Debye temperature: 500 K, from a mean speed of 4.03 km/s, which is over the single crystal's directions and weights the slowest waves most.", "Cahill's model gives 1.12 W/(m K) at 300 K for the conductivity that its lattice would have as a glass, which is roughly the least that it could have.", "In PBE+D3 it is a metal, whose electrons carry and scatter heat, so Slack's estimate is left out."]}, "run_times": {"this_calculation": ["PBE+D3 relaxation in a fixed cell for the elastic constants, 2 runs (4 atoms, 19×19×19 k-mesh, 1 step): 6 to 8 s each on 16 vCPUs (AMD EPYC)."]}}